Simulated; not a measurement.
{"formula": "SrNb2O4", "space_group": "Pbcm", "property": "Seebeck coefficient against doping and temperature", "of": {"carriers": "holes"}, "method": {"name": "Boltzmann equation at a constant relaxation time, on HSE06's bands with spin–orbit coupling, as our own script fitted them to its levels and r²SCAN's", "program": "The DFT code and BoltzTraP2 26.3.1", "known_error": "In our only tests with gaps over 1 eV in r²SCAN, on three oxides and TiCoSb, whose gaps reach 2.2 eV, it fell short of all 14 measured coefficients, typically by a third. Our checks add no k-points between the lines that a note describes, so a value can occasionally be off by several times what they show, above all where many bands cross near an edge, as in a supercell."}, "notes": ["Each mass is that of one parabolic band with as many holes and the same conductivity or Seebeck coefficient.", "The values without an axis are for grains of all orientations side by side.", "While one sign of carrier conducts, the coefficient depends on how the relaxation time changes with energy, and not on its length. The second set of values has scattering in proportion to the density of states, which in doped crystals missed measurements by more, nearly always falling short, and sometimes had the wrong sign.", "The highest power factor is sought among the dopings of 10¹⁷ to 10²¹ per cm³ that give the coefficient the carriers' own sign, and leave the Fermi level within 0.5 eV of the gap.", "Doping only moves the Fermi level in the static crystal's bands, which is crude at 10²¹ per cm³. Phonon drag and polarons are left out, and whether the crystal can be so doped or so heated isn't calculated.", "The remaining notes are on the crystal's structure and ground state.", "The gap in r²SCAN is typically 20 to 30% too narrow, by our tests."], "structure": {"cell": {"a": 5.092, "b": 12.537, "c": 5.879}, "sites": [["Sr", "4d", 0.1987, 0.0036, 0.25], ["Nb", "4c", 0.3454, 0.25, 0], ["Nb", "4d", 0.1572, 0.7472, 0.25], ["O", "4d", 0.4876, 0.6461, 0.25], ["O", "4d", 0.4886, 0.8507, 0.25], ["O", "8e", 0.0093, 0.1445, 0.5044]], "relaxed_in": "r²SCAN", "starting_structure": "a calculated one from the Materials Project"}, "values": {"net_doping_per_cm3": [1e+18, 1e+19, 1e+20, 1e+21], "seebeck_coefficient_microvolt_per_K": {"300 K": [436, 243, 88, 23], "600 K": [529, 333, 154, 50], "900 K": [588, 390, 203, 80]}, "seebeck_coefficient_with_scattering_by_density_of_states_microvolt_per_K": {"300 K": [387, 196, 53, -6], "600 K": [474, 278, 103, -5], "900 K": [525, 328, 141, 5]}, "seebeck_coefficient_by_axis_microvolt_per_K": {"a": {"300 K": [436, 244, 88, 28], "600 K": [531, 335, 156, 60], "900 K": [593, 396, 210, 95]}, "b": {"300 K": [432, 240, 85, 3], "600 K": [523, 327, 146, 2], "900 K": [572, 374, 184, 10]}, "c": {"300 K": [437, 244, 89, 28], "600 K": [532, 335, 156, 58], "900 K": [592, 395, 209, 91]}}, "conductivity_over_relaxation_time_1e18_per_ohm_m_s": {"300 K": [0.043, 0.42, 3.9, 26], "600 K": [0.039, 0.39, 3.7, 25], "900 K": [0.036, 0.36, 3.4, 24]}, "conductivity_over_relaxation_time_by_axis_1e18_per_ohm_m_s": {"a": {"300 K": [0.049, 0.48, 4.5, 33], "600 K": [0.045, 0.45, 4.3, 32], "900 K": [0.042, 0.42, 4.0, 31]}, "b": {"300 K": [0.033, 0.33, 2.9, 14], "600 K": [0.03, 0.3, 2.7, 13], "900 K": [0.026, 0.26, 2.4, 11]}, "c": {"300 K": [0.046, 0.46, 4.3, 31], "600 K": [0.043, 0.43, 4.1, 30], "900 K": [0.04, 0.4, 3.8, 29]}}, "undoped_seebeck_coefficient_microvolt_per_K": {"900 K": 157}, "undoped_seebeck_coefficient_with_scattering_by_density_of_states_microvolt_per_K": {"900 K": 872}, "undoped_seebeck_coefficient_by_axis_microvolt_per_K": {"a": {"900 K": 368}, "b": {"900 K": -190}, "c": {"900 K": 263}}, "undoped_conductivity_over_relaxation_time_1e18_per_ohm_m_s": {"900 K": 6.4e-05}, "undoped_conductivity_over_relaxation_time_by_axis_1e18_per_ohm_m_s": {"a": {"900 K": 6.6e-05}, "b": {"900 K": 6e-05}, "c": {"900 K": 6.7e-05}}, "undoped_carriers_of_each_sign_per_cm3": {"900 K": 1100000000000000.0}, "fermi_level_below_the_valence_band_top_eV": {"300 K": [-0.07, 0.0, 0.11, 0.43], "600 K": [-0.19, -0.07, 0.09, 0.42], "900 K": [-0.34, -0.16, 0.05, 0.39]}, "conductivity_mass_in_electron_masses": {"300 K": [0.66, 0.67, 0.72, 1.1], "600 K": [0.71, 0.72, 0.76, 1.1], "900 K": [0.78, 0.79, 0.82, 1.2]}, "seebeck_mass_in_electron_masses": {"300 K": [0.64, 0.64, 0.67, 0.78], "600 K": [0.66, 0.66, 0.68, 0.84], "900 K": [0.69, 0.69, 0.71, 0.93]}, "highest_power_factor_over_relaxation_time_1e10_W_per_m_K2_s": {"300 K": 3.2, "600 K": 8.8, "900 K": 16}, "doping_at_that_power_factor_per_cm3": {"300 K": 5e+19, "600 K": 1e+20, "900 K": 3e+20}, "seebeck_coefficient_at_that_power_factor_microvolt_per_K": {"300 K": 131, "600 K": 136, "900 K": 138}, "gap_of_these_bands_eV": 1.89}, "ground_state": {"method": "r²SCAN", "program": "dft", "energy_above_hull_meV_per_atom": 0, "magnetic_order": "none"}, "notes_on_the_results": {"notes": ["The bands are r²SCAN's, corrected by a fit to HSE06's own levels at 36 k-points. Near the edges the fit misses a point that is left out of it by about 4 meV, on average.", "The bands have a gap of 1.89 eV, against a gap of 1.34 eV in r²SCAN with spin–orbit coupling.", "The sums count the calculated bands' states within 1.2 eV of the band edges, with BoltzTraP2's limit on the Fermi function's argument (fd._FD_XMAX) set to 60. For the second set, our script finds the mean squared velocity at each energy in bins of 0.005 meV, on up to eight randomly shifted k-meshes.", "BoltzTraP2 interpolated the bands from 1,000 k-points that symmetry leaves distinct, and misses further points near the edges by about 1 meV. The crystal's lattice planes lie up to 12.5 Å apart, so each k-point near a band edge was put on a line of 16 across the zone, at right angles to those planes. As a check, the sums were repeated with lines of half as many, and with a Fourier series that is smoother from one line to the next, each time with other random shifts. That changes the given tables of Seebeck coefficients and conductivities by 4% or less, with a coefficient's size taken as at least 86 μV/K and at most 500.", "The undoped values hang on the gap, and the coefficient above all on the assumption that electrons and holes have the same relaxation time. At 900 K they hold only for a perfect crystal, since a real one's defects can outnumber so few carriers. At 300 and 600 K so few carriers cross the gap that they aren't given."]}, "run_times": {"this_property": ["r²SCAN+SOC single point with band energies, 9 runs (28 atoms, 24 k-points): from 18 s (bands at 6 k-points) to 81 s (bands at 53 k-points) on 16 vCPUs (AMD EPYC), summing to 7.2 min.", "Gaussian-process model of a hybrid's correction to the bands, 3 runs: 2 s each on 4 vCPUs (AMD EPYC), summing to 6 s.", "HSE06+SOC single point with band energies, 5 runs (28 atoms, 12 k-points, bands at 6 k-points, light settings): 84 s to 1.8 min each on 32 vCPUs (AMD EPYC), summing to 8.2 min.", "r²SCAN+SOC single point with band energies, 13 runs (28 atoms, 24 k-points): from 57 s to 3.9 min (both of those: bands at 59 k-points) on 16 vCPUs (Intel Xeon), summing to 33 min.", "BoltzTraP2, band interpolation and Boltzmann transport, 3 runs (28 atoms, 18 bands): from 17 s (531 irreducible k-points) to 26 s (1,000 irreducible k-points) on 4 vCPUs (AMD EPYC), summing to 64 s.", "Together these used 15 vCPU-hours."]}}